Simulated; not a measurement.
{"formula": "Ga2Te3", "space_group": "P2_1/c", "property": "effective masses", "method": {"name": "r²SCAN+rVV10 without spin–orbit coupling or phonons, as the bare bands' conductivity masses, averaged over each edge's carriers at 300 K", "program": "The DFT code and BoltzTraP2 26.3.1", "known_error": "In our tests against HSE06 with spin–orbit coupling, r²SCAN's mean masses were 8% off for the electrons of 12 semiconductors and 13% off for the holes of nine, which were mostly too light."}, "notes": ["The layers lie in the ab plane.", "A carrier's mass is the harmonic mean over directions.", "The distance to the next band is the least at one k-point, among the states within 0.1 eV of the edge.", "Spin–orbit coupling on its heavy atoms can change the masses markedly.", "Coordinates of k are in the reciprocal axes of the conventional cell.", "The remaining notes are on the crystal's structure and ground state.", "Without spin–orbit coupling, a narrow gap in r²SCAN+rVV10 of a compound of Sb, Te, Hg or Tl can be too wide as well as too narrow.", "With spin–orbit coupling a gap in r²SCAN+rVV10 is usually too narrow, so it needn't be nearer the real one than the gap without."], "caution": "The crystal's structure or ground state is in some doubt; see the notes after the results.", "structure": {"cell": {"a": 7.181, "b": 12.761, "c": 14.29, "beta": 89.54}, "sites": [["Ga", "4e", 0.0705, 0.0594, 0.3204], ["Ga", "4e", 0.0838, 0.7437, 0.3165], ["Ga", "4e", 0.4178, 0.0967, 0.6896], ["Ga", "4e", 0.4307, 0.0896, 0.1729], ["Te", "4e", 0.0732, 0.0635, 0.1317], ["Te", "4e", 0.0866, 0.7359, 0.1374], ["Te", "4e", 0.0942, 0.1013, 0.5978], ["Te", "4e", 0.4092, 0.7469, 0.9051], ["Te", "4e", 0.406, 0.0854, 0.8689], ["Te", "4e", 0.4281, 0.0843, 0.3615]], "relaxed_in": "r²SCAN+rVV10", "starting_structure": "a guess, made by putting other elements into another crystal's structure, and relaxing or resizing it with learned potentials"}, "values": {"electron_mass_mₑ": 1.0, "electron_masses_by_direction_mₑ": {"at 11° from c": 0.86, "at 11° from the normal to the bc plane": 0.92, "along b": 1.5}, "electron_mass_within_layers_mₑ": 1.1, "electron_density_of_states_mass_mₑ": 2.1, "effective_density_of_conduction_states_at_300_K_per_cm3": 7.4e+19, "conduction_bottom_at": "near k = (0.33, 0, 0.33)", "distance_to_the_next_conduction_band_eV": 0.0, "hole_mass_mₑ": 0.7, "hole_masses_by_direction_mₑ": {"at 5° from a": 0.28, "along b": 2.0, "at 5° from the normal to the ab plane": 4.1}, "hole_mass_within_layers_mₑ": 0.5, "hole_density_of_states_mass_mₑ": 1.2, "effective_density_of_valence_states_at_300_K_per_cm3": 3.2e+19, "valence_top_at": "Γ", "distance_to_the_next_valence_band_eV": 0.0}, "measured": ["Measured on Ga2Te3 (α, cubic, F-43m): electron mass 0.39 m_e.", "Measured on Ga2Te3 (α, cubic, F-43m): hole mass 0.23 m_e."], "ground_state": {"method": "r²SCAN+rVV10", "program": "dft", "energy_above_hull_meV_per_atom": 17, "magnetic_order": "none"}, "notes_on_the_results": {"notes": ["The remaining notes are on the crystal's structure and ground state.", "The crystal lies 17 meV per atom above another structure of this formula, one from the Materials Project in space group Cc.", "The ground state's band edges weren't searched for again with spin–orbit coupling, so its gap with that may be too wide."]}, "run_times": {"this_property": ["r²SCAN+rVV10 single point with band energies, 7 runs (40 atoms, 8 k-points): from 15 s (bands at 1 k-point) to 6.8 min (bands at 320 k-points) on 16 vCPUs (AMD EPYC), summing to 25 min.", "BoltzTraP2, band interpolation and Boltzmann transport (40 atoms, 10 bands, 636 irreducible k-points): 16 s on 4 vCPUs (AMD EPYC).", "Together these used 6.8 vCPU-hours."]}}